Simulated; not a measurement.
{"formula": "Ni4PdAlAs", "space_group": "P4/mmm", "property": "Bader charges", "method": {"name": "r²SCAN, with Bader's analysis of the density", "program": "our DFT code", "known_error": "In our tests on over 100 crystals, our DFT code's and VASP's mean charges of an element differed by 0.01 e in the median, and by about 0.3 e at most, in perchlorates, where our DFT code's match a calculation with all the electrons."}, "notes": ["A Bader charge is not an oxidation state: in a salt it's usually smaller, and in an alloy it also counts how the atoms share the space.", "Our own script averages the atoms' charges, and gives any maximum of the density on a bond between two like atoms of a non-metal or metalloid to those atoms.", "Electrons between the atoms, as in an electride, count as an atom's unless the density has a maximum there."], "structure": {"cell": {"a": 3.677, "c": 6.491}, "sites": [["Ni", "4i", 0, 0.5, 0.2835], ["Pd", "1a", 0, 0, 0], ["Al", "1c", 0.5, 0.5, 0], ["As", "1b", 0, 0, 0.5]], "relaxed_in": "r²SCAN", "starting_structure": "a calculated one from the Open Quantum Materials Database"}, "values": {"mean_charges_e": {"Ni": -0.15, "Pd": -1.05, "Al": 1.9, "As": -0.24}, "mean_basin_volumes_Å3": {"Ni": 12.4, "Pd": 17.5, "Al": 6.0, "As": 14.7}}, "ground_state": {"method": "r²SCAN", "program": "our DFT code", "energy_above_hull_meV_per_atom": 11, "magnetic_order": "none"}, "run_times": {"this_property": ["Our DFT code, r²SCAN single point with Bader charges (7 atoms, 968 k-points): 26 s on 4 vCPUs (AMD EPYC)."]}}